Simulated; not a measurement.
{"what": "The least recoil energy that knocks W off a surface, as in sputtering and in the ion step of plasma atomic layer etching", "surface": "bare W(110), then modified (added H: 9 in the cell, or 10.6 per nm²)", "kick": "It's given to the W atom, along the outward normal.", "series": "Other records change the material, its ending, the modifier, its coverage, the kicked atoms or the angle.", "method": "Born–Oppenheimer molecular dynamics in plane-wave PAW DFT, with r²SCAN in VASP, a cutoff of 400 eV and no dipole correction. It has a shifted 2×2 mesh, Gaussian smearing of 0.2 eV, whose free energy it follows, and the PAW files H and W.", "search": "The kicked atoms are given one common velocity, and the rest start still, at 0 K. Velocity Verlet moves them on VASP's forces, with no thermostat and a time step that keeps each move under about 0.1 Å. As bonds stretch, the electrons are solved again from spin-polarised starts, and a lower state is taken. A trial near the threshold then goes back to about where that state became the lower. The energy that it still gains is added to the outward motion of the kicked atoms and their ligands. A trial ends once the leading atom has turned back, or has come clear, with whatever it carries, by 2.5 Å more than the covalent radii's sum and at least 4 Å, or by 0.8 Å less once it's over the whole slab and pulled by under 0.2 eV/Å. One that does neither in 1.6 ps or 700 steps, or that nears the slab's next image, counts as not leaving. One that is clear counts as leaving if it has energy to spare. That is its kinetic energy along the normal, less the binding that remains and the numerical drift of the total energy, of which a hot molecule, or one with atoms that weren't kicked, is charged only its rise's share. The binding comes from the slab and the fragment calculated apart, each neutral and as it stands. Kicks are tried until one that takes it off and one that doesn't lie within 6%. That assumes that a stronger kick never does less, which can fail where the atom runs into others or can take them with it. Where that seemed likely, a weaker kick was tried too.", "limits": "This is one site and one direction, and counts only the first flight. What leaves is taken to be neutral, and the electrons stay in their lowest state that was found. Their total spin is free to change, which a real flight may be too quick for, and would then cost more. There are no vibrations, which would spread the threshold, and no spin–orbit coupling, which would lower it for a heavy open-shell atom. It isn't the ion energy at which sputtering begins, since an ion passes on only part of its energy, and that has to be turned outwards.", "check_against_measurements": "Three thresholds in r²SCAN were checked against electron-beam damage. A threshold's largest part is the energy to free an atom, which was checked by 24 elements' cohesive energies, without zero-point or spin–orbit terms. In r²SCAN those are a mean of 0.36 eV (6%) off, and the differences between elements 0.51 eV (25%), of which 94% have the right sign. The three thresholds meet the marks that were set beforehand, but those differences miss theirs, of 20%, so a comparison between elemental solids is rough. W's own cohesive energy is 8.06 eV, 9.4% under the measured one (Kittel, 2005). Its bonds to other elements weren't checked.", "slab": "W₆₀H₉, over 85 Å². The slab was cut from the bulk crystal, with 5 atomic layers. The lowest 2 are held at the bulk's places. The modified layer is the lowest, in r²SCAN+rVV10 in our DFT code, of those that learned potentials proposed after 10,841 trial structures. A plasma leaves a layer that is less ordered, and often thicker. Its lattice is r²SCAN+rVV10's, from our DFT code. Its free atoms were relaxed in r²SCAN in VASP, to a largest force of 0.04 eV/Å.", "threshold_in_r²SCAN": {"eV": 11.1, "between_eV": [11.03, 11.64], "found": "where the spare energy vanishes, by interpolation", "the_W_leaves_just_above_it_as": "W", "ratio_to_the_frozen_removal_energy": 1.08}, "the_kicked_atoms": {"about": "In r²SCAN, before the kick. Bonds are judged by distance, up to 1.25 times the covalent radii's sum, but none is counted between a compound's cations, and only one for an H on a non-metal. Bader's charges scatter by about 0.1 e between like atoms.", "kicked_mass_Da": 183.8, "depth_of_the_W_under_the_highest_atom_Å": 1.06, "bonds_to_the_rest_Å": {"W–W": [2.72, 2.72, 2.73, 2.73, 2.75, 2.75, 3.12, 3.16, 3.16, 3.16], "W–H": [1.89, 1.98, 2.01]}, "in_the_way": "Going straight, a kicked W would pass 1.56 Å from H 37. They're 1.88 Å apart at rest, and their covalent radii sum to 1.93. So it probably has to squeeze past, and the threshold may not be a measure of its bonds alone.", "Bader_charges_e": {"the_kicked_W": 0.36, "mean_of_the_atoms_that_hold_it": {"H": -0.42, "W": 0.16}}}, "frozen_removal_energy": {"about": "The energy to take the kicked atoms far away with every atom frozen, theirs and the slab's, as single points on the r²SCAN structure. The slab and the free atoms are each neutral, and each the lowest that a few starting spins led to. The other methods start from r²SCAN's electronic states, and only rVV10 has long-range dispersion. Nothing relaxes, so it's more than a desorption energy.", "eV": {"r²SCAN": 10.28, "r²SCAN+rVV10": 10.67, "PBEsol": 11.65, "RPBE": 9.59}, "the_methods": "agree that it costs energy", "spread_eV": 2.06, "spread_%_of_r²SCAN's": 20.0, "moments_in_r²SCAN_μB": {"free W": 6, "the slab that is left": 0.0}, "note": "That is r²SCAN's lowest state of the free atom, but the real one's has 4 unpaired electrons, by ASE's table."}, "trials_in_r²SCAN": [{"kick_eV": 11.03, "outcome": "W comes clear, but would fall back", "after_fs": 412, "steps_calculated": 194, "highest_rise_Å": 4.58, "kinetic_energy_along_the_normal_eV": 0.07, "binding_that_remains_eV": 0.17, "spare_eV": -0.1, "gained_by_changes_of_spin_state_eV": 0.01, "drift_of_the_total_energy_%_of_the_kick": 0.0}, {"kick_eV": 11.64, "outcome": "W leaves", "after_fs": 274, "steps_calculated": 130, "highest_rise_Å": 4.63, "kinetic_energy_along_the_normal_eV": 0.74, "binding_that_remains_eV": 0.18, "spare_eV": 0.56, "gained_by_changes_of_spin_state_eV": 0.01, "drift_of_the_total_energy_%_of_the_kick": 0.0}, {"kick_eV": 14.69, "outcome": "W leaves", "after_fs": 177, "steps_calculated": 88, "highest_rise_Å": 4.7, "kinetic_energy_along_the_normal_eV": 3.91, "binding_that_remains_eV": 0.18, "spare_eV": 3.72, "gained_by_changes_of_spin_state_eV": 0.01, "drift_of_the_total_energy_%_of_the_kick": 0.1}], "the_slowest_flight_that_left": {"about": "In r²SCAN, after the kick of 11.64 eV. The rise, the kinetic energy and the pull are along the normal, for the centre of mass of the kicked atoms with any ligands that hung on them, less any that have broken away. Their moment is that within the PAW spheres, which hold only part of it.", "columns": ["fs", "rise_Å", "kinetic_energy_eV", "the_cell's_potential_energy_eV", "pull_back_eV_per_Å", "moment_μB"], "rows": [[16.19, 0.55, 10.11, 1.42, 3.79, 0.0], [31.59, 1.03, 8.42, 3.07, 3.54, 1.51], [48.81, 1.52, 6.69, 4.69, 3.56, 2.19], [70.35, 2.04, 4.68, 6.52, 3.83, 2.71], [94.55, 2.52, 3.13, 8.03, 2.51, 3.87], [125.14, 3.02, 2.06, 9.2, 1.86, 4.17], [161.51, 3.51, 1.37, 9.82, 1.11, 4.38], [208.18, 4.02, 0.95, 10.08, 0.56, 4.49], [261.05, 4.51, 0.76, 10.01, 0.24, 4.54]], "hardest_pull_eV_per_Å": 3.99, "at_a_rise_of_Å": 1.84, "as_W_comes_clear": {"angle_from_the_normal_deg": 30, "kinetic_energy_of_its_sideways_motion_eV": 0.24, "kinetic_energy_of_the_slab_eV": 0.68, "largest_move_of_an_atom_of_the_slab_Å": 0.36}}, "least_energy_of_a_particle_that_could_give_the_kick": {"about": "By the kinematics of one elastic head-on collision, from the r²SCAN threshold. They hold only for one direct hit from behind the atom, as by an electron that has crossed a thin foil, and aren't thresholds for a plasma's ions.", "an_ion_eV": {"He": 133.0, "Ne": 31.2, "Ar": 19.0, "Kr": 12.9, "Xe": 11.4}, "an_electron_keV": 591.0}, "tests_of_the_method": {"The frozen removal energy in r²SCAN on a shifted 4×4 mesh": {"eV": 10.29, "difference_eV": 0.02, "difference_%": 0.2}, "The whole search in PBEsol, on the slab relaxed in it at the same lattice": {"eV": 12.23, "difference_eV": 1.1, "difference_%": 9.9, "between_eV": [12.03, 12.43]}, "The whole search in RPBE, on the slab relaxed in it at the same lattice": {"eV": 11.71, "difference_eV": 0.59, "difference_%": 5.3, "between_eV": [11.4, 12.03], "what_leaves_instead": "WH"}}, "structure": {"about": "In Å, with atoms counted from 0.", "cell": [[10.485, 0.0, 0.0], [-3.813, 8.088, 0.0], [0.0, 0.0, 24.0]], "symbols": ["W", "W", "W", "W", "W", "W", "W", "W", "W", "W", "W", "W", "W", "W", "W", "W", "W", "W", "W", "W", "W", "W", "W", "W", "W", "W", "W", "W", "W", "W", "W", "W", "W", "W", "W", "W", "H", "H", "H", "W", "W", "W", "W", "W", "W", "W", "W", "W", "W", "W", "W", "H", "H", "H", "W", "W", "W", "W", "W", "W", "W", "W", "W", "W", "W", "W", "H", "H", "H"], "positions": [[-0.477, 4.718, 2.0], [0.0, 7.414, 2.0], [1.43, 0.674, 2.0], [1.906, 3.37, 2.0], [2.383, 6.066, 2.0], [4.289, 2.022, 2.0], [4.766, 4.718, 2.0], [5.242, 7.414, 2.0], [6.672, 0.674, 2.0], [7.149, 3.37, 2.0], [-2.86, 6.066, 2.0], [-0.953, 2.022, 2.0], [0.953, 5.392, 4.235], [5.242, 0.0, 4.235], [2.86, 1.348, 4.235], [3.336, 4.044, 4.235], [3.813, 6.74, 4.235], [5.719, 2.696, 4.235], [6.196, 5.392, 4.235], [0.0, 0.0, 4.235], [8.102, 1.348, 4.235], [-1.906, 4.044, 4.235], [-1.43, 6.74, 4.235], [0.477, 2.696, 4.235], [2.384, 6.065, 6.472], [6.673, 0.674, 6.468], [4.29, 2.021, 6.471], [4.768, 4.717, 6.475], [3.808, 6.743, 8.708], [8.106, 1.337, 8.701], [5.724, 2.675, 8.704], [6.203, 5.38, 8.701], [5.287, 7.392, 10.879], [-0.914, 1.956, 10.843], [7.159, 3.333, 10.876], [-2.836, 6.036, 10.926], [7.791, 1.911, 11.979], [-2.189, 4.62, 11.988], [5.94, 5.975, 11.974], [7.15, 3.369, 6.472], [11.439, -2.022, 6.468], [9.056, -0.675, 6.471], [9.534, 2.021, 6.475], [8.574, 4.047, 8.708], [12.872, -1.359, 8.701], [10.49, -0.021, 8.703], [10.969, 2.684, 8.701], [10.053, 4.696, 10.879], [3.852, -0.74, 10.843], [11.925, 0.637, 10.876], [1.93, 3.34, 10.926], [12.557, -0.785, 11.979], [2.577, 1.924, 11.988], [10.706, 3.279, 11.974], [8.103, 8.761, 6.472], [12.393, 3.37, 6.468], [10.009, 4.717, 6.471], [10.487, 7.413, 6.475], [9.527, 9.439, 8.708], [13.825, 4.033, 8.701], [11.443, 5.371, 8.704], [11.922, 8.076, 8.701], [11.006, 10.088, 10.879], [4.806, 4.652, 10.843], [12.878, 6.029, 10.876], [2.883, 8.732, 10.926], [13.51, 4.607, 11.979], [3.53, 7.316, 11.988], [11.659, 8.671, 11.974]], "held_atoms": [0, 1, 2, 3, 4, 5, 6, 7, 8, 9, 10, 11, 12, 13, 14, 15, 16, 17, 18, 19, 20, 21, 22, 23], "kicked_atoms": [35], "direction_of_the_kick": [0, 0, 1], "moves_of_over_0.2_Å_by_the_end_of_the_trial_at_11.64_eV": {"W 35": [-0.37, 0.87, 4.63], "H 37": [0.01, 0.11, -0.34], "H 38": [-0.25, -0.12, -0.04]}}, "run_times": ["r²SCAN relaxation in VASP (69 atoms): 866 s on 32 vCPUs (AMD EPYC).", "single point in VASP (r²SCAN), 7 runs (68 to 69 atoms): 246 to 937 s each on 32 vCPUs (AMD EPYC, Intel Xeon).", "single points of a free atom or molecule in VASP, in several spin states (r²SCAN) (1 atoms): 588 s on 16 vCPUs (AMD EPYC).", "a leg of a r²SCAN trajectory in VASP, 12 runs (69 atoms): 1,394 to 4,821 s each on 32 vCPUs (AMD EPYC, Intel Xeon).", "PBEsol relaxation in VASP (69 atoms): 716 s on 32 vCPUs (Intel Xeon).", "a leg of a PBEsol trajectory in VASP, 9 runs (69 atoms): 1,945 to 9,074 s each on 32 vCPUs (AMD EPYC, Intel Xeon).", "single point in VASP (PBEsol), 3 runs (68 atoms): 238 to 454 s each on 32 vCPUs (AMD EPYC, Intel Xeon).", "single points of a free atom or molecule in VASP, in several spin states (PBEsol) (1 atoms): 238 s on 16 vCPUs (AMD EPYC).", "RPBE relaxation in VASP (69 atoms): 662 s on 32 vCPUs (AMD EPYC).", "a leg of a RPBE trajectory in VASP, 8 runs (69 atoms): 3,320 to 9,142 s each on 32 vCPUs (AMD EPYC, Intel Xeon).", "single point in VASP (RPBE), 3 runs (67 atoms): 267 to 463 s each on 32 vCPUs (AMD EPYC, Intel Xeon).", "single points of a free atom or molecule in VASP, in several spin states (RPBE), 3 runs (2 atoms): 82 to 123 s each on 16 vCPUs (AMD EPYC, Intel Xeon).", "single points in VASP (r²SCAN, r²SCAN+rVV10, PBEsol, RPBE), 2 runs (68 to 69 atoms): 296 to 298 s each on 32 vCPUs (AMD EPYC).", "single points of a free atom or molecule in VASP, in several spin states (r²SCAN, r²SCAN+rVV10, PBEsol, RPBE) (1 atoms): 1,094 s on 16 vCPUs (AMD EPYC).", "r²SCAN single point in VASP, with Bader's charges by critic2 (69 atoms): 237 s on 32 vCPUs (AMD EPYC)."]}